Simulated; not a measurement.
{"material": "Ag(001) on YOF(0001) (rhombohedral oxyfluoride structure)", "family": "metal films on oxides and halides", "design": {"metal": "Ag(001)", "substrate": "YOF(0001)"}, "interface": "Ag(001) on YOF(0001) (rhombohedral oxyfluoride structure)", "metal_structure": "fcc", "model": "A clean film on a clean face, at 0 K. It is strained to a common cell with at least six of its atoms to a layer, and never to a smaller one or a multiple of that, even where the two lattices match, so it usually meets the face at many different sites. The work of adhesion is the work to part them, or twice the metal's surface energy if that is less. The contact angle follows from it by the Young–Dupré equation.", "method": "r²SCAN+rVV10 with PAW at 450 eV, in the DFT code. The learned potential PET-MAD searched for the face's reconstruction and the film's placing, and DFT relaxed the lowest that it found, with the ceramic's lower half held and the film's outer layers rigid. There is no dipole correction. Each material's crystal and surface energy, and an insulator's band edges, were calculated once beforehand, and aren't among this design's timed runs.", "check_against_measurements": {"summary": "The work of adhesion was compared with published wetting, mostly read at second hand (Harding 1970, Ogino 1973, Li 1992, Gladkikh 2015, and others). Nearly all is of liquid drops, whose works were divided by 0.78, the median ratio of the liquids' measured tensions to the calculated surface energies. On 46 pairs, changes were 0.73 J/m² off, against 0.84 for predicting none, but changes of substrate alone were no better than predicting none, and Fe, Co and Ni on silica came out about 1 J/m² too low. So the least change is supported only for a change of metal. A single contact angle, fitted to all pairs, does better, at 0.60. Pairs that reacted in the laboratory were left out, though some are allowed here, such as Ti on MgO. The angle was not scored, and the height and the barrier are unchecked. Three pairs that were found later, on Y₂O₃ and BaTiO₃, were missed by 0.4 to 0.6 J/m², and leave those figures nearly as they are. Only 16 of the listed crystals were compared, so the rest are unchecked, as are films of Sb, Bi and compounds.", "properties": {"work of adhesion": {"bar": "missed, with an error in a change of 0.73 J/m² where at most 0.45 was allowed, and 73% of signs right where 80% were needed", "least_change_taken_as_resolved": "0.8 J/m²"}}, "failed": {"a work of adhesion's change between two substrates": "an error in a change of 0.68 J/m², against a bar of 0.45 and 0.60 for predicting no change"}}, "work_of_adhesion_J_per_m2": 0.45, "work_to_part_J_per_m2": 0.45, "work_to_part_before_sides_relax_J_per_m2": 0.45, "work_to_part_by_PET_MAD_J_per_m2": 0.29, "given_back_as_sides_relax_J_per_m2": {"film": 0.0, "ceramic": 0.0}, "contact_angle_degrees": 131, "metal_surface_energy_J_per_m2": 1.29, "ceramic_surface_energy_mean_of_both_faces_J_per_m2": 0.68, "first_layer_above_highest_ceramic_atom_angstrom": 2.59, "first_layer_to_nearest_ceramic_atom": {"Ag–F": {"least_angstrom": 2.62, "mean_angstrom": 2.96, "film_atoms": 12, "film_atoms_near_the_least": 6, "near_means_within_angstrom": 0.35}, "Ag–Y": {"least_angstrom": 3.69, "mean_angstrom": 3.9, "film_atoms": 12, "film_atoms_near_the_least": 10, "near_means_within_angstrom": 0.35}, "Ag–O": {"least_angstrom": 4.24, "mean_angstrom": 4.44, "film_atoms": 12, "film_atoms_near_the_least": 10, "near_means_within_angstrom": 0.35}}, "in_the_top_angstrom_of_a_cell_of_the_bare_face": "1 F", "area_angstrom2": 99.3, "film_principal_strains": [0.0459, -0.0472], "angle_as_laid_between_film_shortest_in_plane_bond_and_face_shortest_repeat_degrees": 5.2, "k_mesh": [4, 2, 1], "electron_barrier_with_HSE06_edges_eV": 2.9, "ceramic_HSE06_gap_on_its_mesh_eV": 6.66, "barrier_range_over_the_middle_atoms_eV": 0.08, "barrier_definition": "The bulk's HSE06 conduction edge, lined up on the electrostatic potential at the slab's middle atoms, less the slab's r²SCAN+rVV10 Fermi level. The range is the span of those atoms' line-ups. That span is between single sites of a thin, relaxed slab, and isn't the mean's error. In 173 test designs the innermost atoms alone moved the mean by at most about 0.25 eV.", "bulk_HSE06_and_r2SCAN_edges_seconds_on_16_CPUs": 13, "crystals": ["YOF is indexed in R-3m, with a = 3.786 Å, c = 18.834 Å, as DFT relaxed it. It started from the Crystallography Open Database's entry 2106385, which PET-MAD relaxed first."], "structure_relaxed_by_PET_MAD": {"cell_angstrom": [[5.679, 3.279, 0.0], [-7.572, 13.115, 0.0], [0.0, 0.0, 30.999]], "elements": ["F", "F", "F", "F", "F", "F", "F", "F", "Y", "Y", "Y", "Y", "Y", "Y", "Y", "Y", "O", "O", "O", "O", "O", "O", "O", "O", "O", "O", "O", "O", "O", "O", "O", "O", "Y", "Y", "Y", "Y", "Y", "Y", "Y", "Y", "F", "F", "F", "F", "F", "F", "F", "F", "F", "F", "F", "F", "F", "F", "F", "F", "Y", "Y", "Y", "Y", "Y", "Y", "Y", "Y", "O", "O", "O", "O", "O", "O", "O", "O", "O", "O", "O", "O", "O", "O", "O", "O", "Y", "Y", "Y", "Y", "Y", "Y", "Y", "Y", "F", "F", "F", "F", "F", "F", "F", "F", "Ag", "Ag", "Ag", "Ag", "Ag", "Ag", "Ag", "Ag", "Ag", "Ag", "Ag", "Ag", "Ag", "Ag", "Ag", "Ag", "Ag", "Ag", "Ag", "Ag", "Ag", "Ag", "Ag", "Ag", "Ag", "Ag", "Ag", "Ag", "Ag", "Ag", "Ag", "Ag", "Ag", "Ag", "Ag", "Ag", "Ag", "Ag", "Ag", "Ag", "Ag", "Ag", "Ag", "Ag", "Ag", "Ag", "Ag", "Ag"], "positions_angstrom": [[-0.001, 13.114, 5.5], [-3.787, 13.114, 5.5], [1.892, 9.835, 5.5], [-1.894, 9.835, 5.5], [3.785, 6.556, 5.5], [-0.001, 6.556, 5.5], [-1.894, 16.393, 5.5], [1.892, 3.278, 5.5], [-3.786, 10.928, 6.562], [-1.894, 14.207, 6.562], [-1.894, 7.649, 6.562], [-0.0, 10.928, 6.562], [-0.0, 4.37, 6.562], [1.892, 7.649, 6.562], [-5.68, 14.207, 6.562], [3.786, 4.37, 6.562], [-1.894, 12.021, 7.126], [-5.68, 12.021, 7.126], [-0.001, 8.742, 7.126], [-3.787, 8.742, 7.126], [1.892, 5.464, 7.126], [-1.894, 5.464, 7.126], [-3.787, 15.3, 7.126], [-0.001, 2.185, 7.126], [-3.786, 10.928, 8.813], [-1.893, 14.207, 8.813], [-1.893, 7.65, 8.813], [-0.0, 10.928, 8.813], [-0.0, 4.371, 8.813], [1.893, 7.65, 8.813], [-5.679, 14.207, 8.813], [3.786, 4.371, 8.813], [-1.893, 12.021, 9.375], [-5.679, 12.021, 9.375], [-0.0, 8.743, 9.375], [-3.786, 8.743, 9.375], [1.893, 5.464, 9.375], [-1.893, 5.464, 9.375], [-3.786, 15.3, 9.375], [-0.0, 2.185, 9.375], [-5.679, 9.836, 10.426], [-3.786, 13.115, 10.426], [-3.786, 6.558, 10.426], [-1.893, 9.836, 10.426], [-1.893, 3.279, 10.426], [-0.0, 6.558, 10.426], [0.0, 0.0, 10.426], [1.893, 3.279, 10.426], [-1.892, 12.022, 11.841], [-5.681, 12.023, 11.84], [0.002, 8.742, 11.842], [-3.784, 8.743, 11.841], [1.891, 5.467, 11.841], [-1.894, 5.465, 11.843], [3.783, 2.187, 11.839], [-0.002, 2.188, 11.839], [-0.003, 13.115, 12.855], [-3.79, 13.116, 12.856], [1.895, 9.836, 12.861], [-1.892, 9.836, 12.856], [3.784, 6.559, 12.859], [0.0, 6.557, 12.862], [-1.897, 16.394, 12.856], [1.89, 3.28, 12.855], [-3.788, 10.928, 13.439], [-1.898, 14.209, 13.441], [-1.891, 7.651, 13.448], [0.004, 10.927, 13.444], [-0.003, 4.371, 13.444], [1.891, 7.65, 13.451], [-5.684, 14.209, 13.442], [3.783, 4.373, 13.441], [-0.006, 13.114, 15.145], [-3.793, 13.114, 15.15], [1.899, 9.837, 15.16], [-1.891, 9.842, 15.149], [3.787, 6.555, 15.156], [-0.0, 6.55, 15.16], [-1.899, 16.395, 15.153], [1.894, 3.281, 15.15], [-3.79, 10.925, 15.676], [-1.9, 14.206, 15.682], [-1.891, 7.657, 15.691], [0.003, 10.928, 15.684], [-0.001, 4.368, 15.687], [1.891, 7.652, 15.696], [-5.685, 14.21, 15.683], [3.784, 4.37, 15.683], [-1.895, 12.036, 16.817], [-5.692, 12.015, 16.808], [-0.006, 8.737, 16.806], [-3.787, 8.767, 16.809], [1.903, 5.46, 16.83], [-1.898, 5.45, 16.842], [-3.796, 15.294, 16.826], [0.018, 2.188, 16.826], [0.005, 11.037, 19.396], [-1.712, 8.602, 19.355], [2.216, 9.423, 19.328], [-2.212, 12.656, 19.309], [1.731, 13.465, 19.361], [-2.682, 16.77, 19.331], [-4.403, 14.328, 19.318], [-0.464, 15.134, 19.309], [-4.893, 18.418, 19.31], [-6.641, 15.946, 19.297], [-7.097, 20.066, 19.336], [-3.164, 20.885, 19.324], [1.984, 11.446, 21.39], [0.247, 8.984, 21.383], [-1.496, 6.525, 21.372], [-0.239, 13.098, 21.377], [-1.974, 10.632, 21.392], [-0.704, 17.187, 21.356], [-2.436, 14.725, 21.352], [-4.173, 12.277, 21.353], [-2.924, 18.822, 21.352], [-4.662, 16.363, 21.355], [-5.126, 20.46, 21.367], [-6.866, 17.994, 21.353], [0.003, 11.035, 23.461], [-1.732, 8.576, 23.461], [2.212, 9.396, 23.461], [-2.205, 12.674, 23.461], [1.739, 13.494, 23.461], [-2.678, 16.773, 23.461], [-4.414, 14.314, 23.461], [-0.47, 15.134, 23.461], [-4.887, 18.412, 23.461], [-6.622, 15.953, 23.461], [-7.095, 20.052, 23.461], [-3.152, 20.871, 23.461], [1.975, 11.445, 25.499], [0.24, 8.986, 25.499], [-1.495, 6.527, 25.499], [-0.233, 13.084, 25.499], [-1.968, 10.625, 25.499], [-0.706, 17.183, 25.499], [-2.442, 14.724, 25.499], [-4.177, 12.265, 25.499], [-2.915, 18.822, 25.499], [-4.65, 16.363, 25.499], [-5.123, 20.462, 25.499], [-6.859, 18.002, 25.499]]}, "structure_relaxed_by_DFT": {"cell_angstrom": [[5.679, 3.279, 0.0], [-7.572, 13.115, 0.0], [0.0, 0.0, 30.999]], "elements": ["F", "F", "F", "F", "F", "F", "F", "F", "Y", "Y", "Y", "Y", "Y", "Y", "Y", "Y", "O", "O", "O", "O", "O", "O", "O", "O", "O", "O", "O", "O", "O", "O", "O", "O", "Y", "Y", "Y", "Y", "Y", "Y", "Y", "Y", "F", "F", "F", "F", "F", "F", "F", "F", "F", "F", "F", "F", "F", "F", "F", "F", "Y", "Y", "Y", "Y", "Y", "Y", "Y", "Y", "O", "O", "O", "O", "O", "O", "O", "O", "O", "O", "O", "O", "O", "O", "O", "O", "Y", "Y", "Y", "Y", "Y", "Y", "Y", "Y", "F", "F", "F", "F", "F", "F", "F", "F", "Ag", "Ag", "Ag", "Ag", "Ag", "Ag", "Ag", "Ag", "Ag", "Ag", "Ag", "Ag", "Ag", "Ag", "Ag", "Ag", "Ag", "Ag", "Ag", "Ag", "Ag", "Ag", "Ag", "Ag", "Ag", "Ag", "Ag", "Ag", "Ag", "Ag", "Ag", "Ag", "Ag", "Ag", "Ag", "Ag", "Ag", "Ag", "Ag", "Ag", "Ag", "Ag", "Ag", "Ag", "Ag", "Ag", "Ag", "Ag"], "positions_angstrom": [[-0.001, 13.114, 5.5], [-3.787, 13.114, 5.5], [1.892, 9.835, 5.5], [-1.894, 9.835, 5.5], [3.785, 6.556, 5.5], [-0.001, 6.556, 5.5], [-1.894, 16.393, 5.5], [1.892, 3.278, 5.5], [-3.786, 10.928, 6.562], [-1.894, 14.207, 6.562], [-1.894, 7.649, 6.562], [-0.0, 10.928, 6.562], [-0.0, 4.37, 6.562], [1.892, 7.649, 6.562], [-5.68, 14.207, 6.562], [3.786, 4.37, 6.562], [-1.894, 12.021, 7.126], [-5.68, 12.021, 7.126], [-0.001, 8.742, 7.126], [-3.787, 8.742, 7.126], [1.892, 5.464, 7.126], [-1.894, 5.464, 7.126], [-3.787, 15.3, 7.126], [-0.001, 2.185, 7.126], [-3.786, 10.928, 8.813], [-1.893, 14.207, 8.813], [-1.893, 7.65, 8.813], [-0.0, 10.928, 8.813], [-0.0, 4.371, 8.813], [1.893, 7.65, 8.813], [-5.679, 14.207, 8.813], [3.786, 4.371, 8.813], [-1.893, 12.021, 9.375], [-5.679, 12.021, 9.375], [-0.0, 8.743, 9.375], [-3.786, 8.743, 9.375], [1.893, 5.464, 9.375], [-1.893, 5.464, 9.375], [-3.786, 15.3, 9.375], [-0.0, 2.185, 9.375], [-5.679, 9.836, 10.426], [-3.786, 13.115, 10.426], [-3.786, 6.558, 10.426], [-1.893, 9.836, 10.426], [-1.893, 3.279, 10.426], [0.0, 6.558, 10.426], [0.0, 0.0, 10.426], [1.893, 3.279, 10.426], [-1.892, 12.021, 11.799], [-5.68, 12.022, 11.798], [0.002, 8.743, 11.799], [-3.784, 8.742, 11.798], [1.893, 5.466, 11.798], [-1.892, 5.466, 11.799], [3.785, 2.185, 11.797], [-0.0, 2.186, 11.796], [-0.0, 13.113, 12.845], [-3.788, 13.113, 12.844], [1.897, 9.837, 12.847], [-1.89, 9.837, 12.846], [3.787, 6.558, 12.845], [0.002, 6.558, 12.847], [-1.894, 16.394, 12.843], [1.894, 3.279, 12.843], [-3.786, 10.927, 13.409], [-1.897, 14.208, 13.409], [-1.889, 7.652, 13.415], [0.005, 10.928, 13.412], [0.001, 4.371, 13.41], [1.894, 7.651, 13.414], [-5.681, 14.209, 13.41], [3.787, 4.372, 13.409], [-0.004, 13.116, 15.097], [-3.792, 13.112, 15.098], [1.899, 9.838, 15.105], [-1.89, 9.843, 15.1], [3.79, 6.555, 15.1], [0.003, 6.551, 15.103], [-1.895, 16.393, 15.1], [1.897, 3.281, 15.098], [-3.787, 10.925, 15.661], [-1.899, 14.206, 15.66], [-1.888, 7.655, 15.67], [0.005, 10.929, 15.668], [0.002, 4.369, 15.664], [1.895, 7.652, 15.667], [-5.682, 14.21, 15.662], [3.788, 4.371, 15.664], [-1.898, 12.035, 16.717], [-5.69, 12.019, 16.714], [-0.0, 8.736, 16.702], [-3.784, 8.759, 16.706], [1.904, 5.466, 16.719], [-1.892, 5.452, 16.721], [-3.788, 15.292, 16.716], [0.016, 2.188, 16.712], [0.001, 11.028, 19.353], [-1.729, 8.584, 19.33], [2.208, 9.407, 19.316], [-2.212, 12.659, 19.294], [1.729, 13.47, 19.331], [-2.68, 16.775, 19.311], [-4.407, 14.327, 19.299], [-0.465, 15.137, 19.288], [-4.894, 18.409, 19.291], [-6.633, 15.947, 19.29], [-7.101, 20.06, 19.32], [-3.159, 20.876, 19.305], [1.977, 11.444, 21.334], [0.24, 8.982, 21.331], [-1.498, 6.522, 21.321], [-0.241, 13.092, 21.318], [-1.976, 10.628, 21.328], [-0.704, 17.185, 21.306], [-2.439, 14.724, 21.303], [-4.178, 12.271, 21.305], [-2.923, 18.821, 21.307], [-4.658, 16.363, 21.307], [-5.126, 20.457, 21.313], [-6.864, 17.996, 21.307], [0.001, 11.035, 23.359], [-1.734, 8.576, 23.359], [2.209, 9.396, 23.359], [-2.208, 12.675, 23.359], [1.736, 13.494, 23.359], [-2.681, 16.773, 23.359], [-4.416, 14.314, 23.359], [-0.472, 15.134, 23.359], [-4.89, 18.412, 23.359], [-6.625, 15.953, 23.359], [-7.098, 20.052, 23.359], [-3.154, 20.872, 23.359], [1.973, 11.445, 25.396], [0.237, 8.986, 25.396], [-1.498, 6.527, 25.396], [-0.236, 13.084, 25.396], [-1.971, 10.625, 25.396], [-0.709, 17.183, 25.396], [-2.444, 14.724, 25.396], [-4.18, 12.265, 25.396], [-2.918, 18.822, 25.396], [-4.653, 16.363, 25.396], [-5.126, 20.462, 25.396], [-6.861, 18.003, 25.396]]}, "run_times": ["search of a film's placings with PET-MAD (144 atoms): 58 s on 16 vCPUs (Intel Xeon).", "r²SCAN+rVV10 relaxation of a slab, 5 runs (48 to 144 atoms): 64 to 449 s each on 16 vCPUs (AMD EPYC, Intel Xeon).", "r²SCAN+rVV10 levels of a slab (144 atoms): 314 s on 16 vCPUs (Intel Xeon)."]}